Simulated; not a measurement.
{"formula": "NaV5Se8", "space_group": "Cm", "property": "band gap", "method": {"name": "HSE06, without phonons or spin–orbit coupling", "program": "dft", "known_error": "In our tests on 44 magnetic insulators of 3d metals, HSE06 missed the measured gap, mostly an edge of absorption, by 0.7 eV on average, and was usually too wide."}, "notes": ["The least direct gap is taken within one spin.", "HSE06's band edges were sought on its k-mesh, at points where the ground state's bands lie at or near their edges, and where its own levels pointed to a narrower gap. So a place that symmetry doesn't fix is usually taken from those bands, and is only rough.", "HSE06 can open a false gap in a magnetic chalcogenide, pnictide or intermetallic compound of V, Cr, Fe, Co or Ni that is really a metal, or make a real gap far too wide: in one of our tests three times the measured one.", "Coordinates of k are in the reciprocal axes of the conventional cell.", "The remaining notes are on the crystal's structure and ground state.", "r²SCAN can choose the wrong magnetic order, or give one to a crystal that really has none."], "caution": "Some of these results are doubtful; see the notes after them.", "structure": {"cell": {"a": 18.934, "b": 3.66, "c": 8.848, "beta": 106.43}, "sites": [["Na", "2a", 0, 0, 0], ["V", "2a", 0.1284, 0, 0.465], ["V", "2a", 0.1811, 0, 0.8384], ["V", "2a", 0.4628, 0, 0.5018], ["V", "2a", 0.7581, 0, 0.138], ["V", "2a", 0.8268, 0, 0.5251], ["Se", "2a", 0.0476, 0, 0.6464], ["Se", "2a", 0.2373, 0, 0.3393], ["Se", "2a", 0.3075, 0, 0.0021], ["Se", "2a", 0.395, 0, 0.7042], ["Se", "2a", 0.5494, 0, 0.3046], ["Se", "2a", 0.6318, 0, 0.9805], ["Se", "2a", 0.713, 0, 0.65], ["Se", "2a", 0.8946, 0, 0.3269]], "relaxed_in": "r²SCAN", "starting_structure": "a guess, made by putting other elements into another crystal's structure, and relaxing or resizing it with learned potentials"}, "values": {"band_gap_eV": 0.88, "gap_type": "indirect", "valence_top_at": "near k = (0.62, 0.04, 0.17)", "conduction_bottom_at": "zone-boundary point k = (1, 0, 0)", "least_direct_gap_eV": 0.95, "least_direct_gap_at": "near k = (0.95, 0.04, 0.05)"}, "ground_state": {"method": "r²SCAN", "program": "dft", "energy_above_hull_meV_per_atom": 19, "band_gap_eV": 0.22, "magnetic_order": "ferromagnetic"}, "notes_on_the_results": {"notes": ["At their nearest, the two edges' k-points lie 0.16 Å⁻¹ apart.", "Both edges belong to the majority spin.", "HSE06's state is the lower of two that were found with the d or f orbitals filled differently, by 5 meV per atom.", "The remaining notes are on the crystal's structure and ground state.", "The crystal's relaxation began in space group C2/m with 14 atoms in the primitive cell, and didn't keep that symmetry.", "Calculated moments can open a gap as narrow as this crystal's in one that is really a metal, as r²SCAN's do in TaSe₂, though a real gap may also be wider."]}, "run_times": {"this_property": ["HSE06 single point with band energies, 4 runs (14 atoms, 36 k-points, spin-polarised): from 2.6 min (bands at 3 k-points) to 6.1 min (bands at 15 k-points) on 16 vCPUs (Intel Xeon), summing to 17 min.", "PBEsol+U single point, 6 runs (14 atoms, 10 k-points, spin-polarised): 10 to 21 s each on 4 vCPUs (Intel Xeon), summing to 99 s.", "PBEsol+U search for the lowest filling of the orbitals (14 atoms, 10 k-points, spin-polarised, light settings): 2.9 min on 4 vCPUs (Intel Xeon).", "Together these used 4.9 vCPU-hours."]}}